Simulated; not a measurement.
{"formula": "Bi2MnGaO6", "space_group": "P1", "property": "band gap and magnetic moments under pressure", "method": {"name": "r²SCAN+U (U = 1.7 eV on Mn), from cells of slightly less and more volume with the shape and atoms relaxed, at 0 K", "program": "dft", "known_error": "In our tests of r²SCAN on nine mostly stiff crystals without moments, the gap's dE/d ln V was on average 1.0 eV from the measured one and its dE/dP 7 meV per GPa, though a soft crystal's error per GPa can be many times that, and those tests say nothing of a magnet's slopes."}, "notes": ["The slopes leave out spin–orbit coupling, which can change them.", "The remaining notes are on the crystal's structure and ground state.", "In our tests on oxides, the gap in r²SCAN with a U missed measured ones by 0.5 eV on average, and was about as often too wide as too narrow.", "r²SCAN+U can choose the wrong magnetic order, or give one to a crystal that really has none."], "caution": "Some of these results are doubtful; see the notes after them.", "structure": {"cell": {"a": 5.39, "b": 5.477, "c": 5.622, "alpha": 118.25, "beta": 117.44, "gamma": 90.56}, "sites": [["Bi", "1a", 0, 0, 0], ["Bi", "1a", 0.4783, 0.4956, 0.9888], ["Mn", "1a", 0.7627, 0.3367, 0.5541], ["Ga", "1a", 0.273, 0.8328, 0.5583], ["O", "1a", 0.0665, 0.1557, 0.5666], ["O", "1a", 0.106, 0.6539, 0.113], ["O", "1a", 0.4462, 0.1094, 0.0482], ["O", "1a", 0.5382, 0.6084, 0.6535], ["O", "1a", 0.6004, 0.1266, 0.6665], ["O", "1a", 0.9668, 0.6432, 0.5616]], "relaxed_in": "r²SCAN+U (U = 1.7 eV on Mn)", "starting_structure": "a calculated one from the Alexandria database"}, "values": {"gap_slope_with_pressure_meV_per_GPa": -16.8, "gap_slope_with_log_volume_eV": 1.59, "least_direct_gap_slope_with_log_volume_eV": 0.43, "log_moment_slope_with_log_volume": 0.13, "hydrostatic_bulk_modulus_GPa": 94.4}, "ground_state": {"method": "r²SCAN+U", "program": "dft", "energy_above_hull_meV_per_atom": 48, "band_gap_eV": 1.14, "band_gap_with_spin_orbit_eV": 1.12, "magnetic_order": "ferromagnetic"}, "notes_on_the_results": {"notes": ["With 2% less and more volume (steps of 0.02 in ln V), and the shape and atoms relaxed, in the same magnetic order, the pressure changes by +2.07 and −1.71 GPa, which is a bulk modulus of 94.4 GPa. Each 1% of volume changes a by 0.15%, b by 0.27% and c by 0.23%, and the angles too.", "The r²SCAN+U gap changes by −35 meV when squeezed and by +28 meV when stretched, so dE/d ln V is 1.59 eV and dE/dP is −16.8 meV per GPa.", "The least direct gap changes by −12 meV when squeezed and by +6 meV when stretched, so its dE/d ln V is 0.43 eV and its dE/dP is −4.5 meV per GPa. The two sides differ, so that slope is rough.", "The integral of the spin density's size, which is 0.43 μB per atom, changes by −0.27% when squeezed and by +0.25% when stretched, so d ln m/d ln V is 0.13. The net moment doesn't change.", "A slope of under 1 eV in the volume is within the method's error, so even its sign is unsure.", "The remaining notes are on the crystal's structure and ground state.", "The gap depends on the magnetic order: on the k-points of the final runs in r²SCAN+U, an order with opposed spins at +3.8 meV per Mn has a gap about 0.4 eV wider than the given order's."]}, "run_times": {"this_property": ["r²SCAN+U relaxation in a fixed cell, 11 runs (10 atoms, 7×7×7 k-mesh, spin-polarised): from 48 s (4 steps) to 92 s (6 steps) on 16 vCPUs (AMD EPYC), summing to 13 min.", "r²SCAN+U single point with band energies, 3 runs (10 atoms, 7×7×7 k-mesh, spin-polarised): from 29 s to 33 s (both of those: bands at 149 k-points) on 16 vCPUs (AMD EPYC), summing to 94 s.", "Together these used 3.9 vCPU-hours."]}}